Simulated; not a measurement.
{"formula": "BaLuFe4O7", "space_group": "P2_1", "property": "infrared spectrum", "method": {"name": "r²SCAN+U (U = 2.5 eV on Fe), from the harmonic vibrations at Γ and the Born charges, with those charges from Berry phases, and with the electronic permittivity in HSE06", "program": "dft", "known_error": "In our tests of r²SCAN on 200 measured infrared and Raman lines of 41 crystals, half of the frequencies were within 1.6% and nine in ten within 7%, soft ones worst, but no intensity was compared with a measurement; none of those tests was on a magnet."}, "notes": ["In our tests HSE06's electronic permittivity was 5% below the measured one in MnO, and 7 to 25% below PBEsol+U's in four oxides.", "By symmetry, the optical modes are 38A + 37B, seen in both Raman and infrared spectra.", "Only a few kinds of bond are examined in naming a mode's motion, so it may also stretch others.", "The lines are at their harmonic, transverse frequencies. Stability away from Γ wasn't calculated. Intensities are areas, averaged over directions and for a mole of the formula as it's written. A relative one has the largest as 100. Brackets give the direction of the field that is absorbed. Only the main shares of the kinetic energy are given.", "The remaining notes are on the crystal's structure and ground state.", "In our tests on oxides, the gap in r²SCAN with a U missed measured ones by 0.5 eV on average, and was about as often too wide as too narrow.", "r²SCAN+U can choose the wrong magnetic order, or give one to a crystal that really has none.", "With a U, an order of the d orbitals can distort a crystal far more than it really does."], "caution": "Some of these results are doubtful; see the notes after them.", "values": {"infrared_active_lines": 75, "strongest_line_cm-1": 345, "its_intensity_km_per_mol": 853, "total_intensity_km_per_mol": 8855, "highest_polar_longitudinal_frequency_cm-1": 650, "lines": [{"frequency_cm-1": 61, "symmetry": "A (∥ b)", "relative_intensity": 0, "raman_active": true, "kinetic_energy": "Ba 43%, Fe 29%"}, {"frequency_cm-1": 64, "symmetry": "B (⊥ b)", "relative_intensity": 0, "raman_active": true, "kinetic_energy": "Ba 58%, Fe 23%, O 18%"}, {"frequency_cm-1": 67, "symmetry": "A (∥ b)", "relative_intensity": 0, "raman_active": true, "kinetic_energy": "Ba 69%"}, {"frequency_cm-1": 71, "symmetry": "B (⊥ b)", "relative_intensity": 3, "raman_active": true, "kinetic_energy": "Fe 66%, O 22%"}, {"frequency_cm-1": 74, "symmetry": "A (∥ b)", "relative_intensity": 0, "raman_active": true, "kinetic_energy": "Fe 66%"}, {"frequency_cm-1": 80, "symmetry": "A (∥ b)", "relative_intensity": 0, "raman_active": true, "kinetic_energy": "Fe 62%, Ba 24%"}, {"frequency_cm-1": 81, "symmetry": "B (⊥ b)", "relative_intensity": 2, "raman_active": true, "kinetic_energy": "Fe 68%, O 27%"}, {"frequency_cm-1": 92, "symmetry": "B (⊥ b)", "relative_intensity": 4, "raman_active": true, "kinetic_energy": "Ba 45%, Fe 38%, O 15%"}, {"frequency_cm-1": 94, "symmetry": "A (∥ b)", "relative_intensity": 0, "raman_active": true, "kinetic_energy": "Lu 40%, Fe 34%"}, {"frequency_cm-1": 97, "symmetry": "A (∥ b)", "relative_intensity": 0, "raman_active": true, "kinetic_energy": "Fe 38%, Lu 37%"}, {"frequency_cm-1": 99, "symmetry": "B (⊥ b)", "relative_intensity": 11, "raman_active": true, "kinetic_energy": "Ba 53%, Fe 30%"}, {"frequency_cm-1": 100, "symmetry": "A (∥ b)", "relative_intensity": 3, "raman_active": true, "kinetic_energy": "Ba 45%, Fe 34%"}, {"frequency_cm-1": 107, "symmetry": "B (⊥ b)", "relative_intensity": 3, "raman_active": true, "kinetic_energy": "Lu 60%, Fe 24%"}, {"frequency_cm-1": 111, "symmetry": "A (∥ b)", "relative_intensity": 1, "raman_active": true, "kinetic_energy": "Fe 60%"}, {"frequency_cm-1": 113, "symmetry": "B (⊥ b)", "relative_intensity": 2, "raman_active": true, "kinetic_energy": "Lu 37%, Fe 30%, Ba 23%"}, {"frequency_cm-1": 116, "symmetry": "A (∥ b)", "relative_intensity": 1, "raman_active": true, "kinetic_energy": "Lu 35%, Fe 33%, Ba 22%"}, {"frequency_cm-1": 119, "symmetry": "B (⊥ b)", "relative_intensity": 0, "raman_active": true, "kinetic_energy": "Fe 39%, Lu 33%, Ba 16%"}, {"frequency_cm-1": 124, "symmetry": "B (⊥ b)", "relative_intensity": 0, "raman_active": true, "kinetic_energy": "Fe 55%, O 21%"}, {"frequency_cm-1": 141, "symmetry": "A (∥ b)", "relative_intensity": 4, "raman_active": true, "kinetic_energy": "Fe 71%, O 22%"}, {"frequency_cm-1": 149, "symmetry": "A (∥ b)", "relative_intensity": 2, "raman_active": true, "kinetic_energy": "Fe 75%, O 21%"}, {"frequency_cm-1": 152, "symmetry": "B (⊥ b)", "relative_intensity": 2, "raman_active": true, "kinetic_energy": "Fe 61%, O 18%, Ba 17%"}, {"frequency_cm-1": 160, "symmetry": "B (⊥ b)", "relative_intensity": 0, "raman_active": true, "kinetic_energy": "O 47%, Fe 45%"}, {"frequency_cm-1": 169, "symmetry": "B (⊥ b)", "relative_intensity": 4, "raman_active": true, "kinetic_energy": "Fe 49%, O 43%"}, {"frequency_cm-1": 176, "symmetry": "A (∥ b)", "relative_intensity": 0, "raman_active": true, "kinetic_energy": "Fe 48%, O 32%, Lu 15%"}, {"frequency_cm-1": 177, "symmetry": "A (∥ b)", "relative_intensity": 0, "raman_active": true, "kinetic_energy": "Fe 47%, O 42%"}, {"frequency_cm-1": 178, "symmetry": "B (⊥ b)", "relative_intensity": 41, "raman_active": true, "kinetic_energy": "Fe 49%, O 35%"}, {"frequency_cm-1": 183, "symmetry": "B (⊥ b)", "relative_intensity": 0, "raman_active": true, "kinetic_energy": "Fe 45%, O 43%"}, {"frequency_cm-1": 186, "symmetry": "A (∥ b)", "relative_intensity": 0, "raman_active": true, "kinetic_energy": "Fe 56%, O 34%"}, {"frequency_cm-1": 197, "symmetry": "A (∥ b)", "relative_intensity": 24, "raman_active": true, "kinetic_energy": "O 48%, Fe 45%"}, {"frequency_cm-1": 202, "symmetry": "A (∥ b)", "relative_intensity": 15, "raman_active": true, "kinetic_energy": "Fe 47%, O 31%, Lu 20%"}, {"frequency_cm-1": 202, "symmetry": "B (⊥ b)", "relative_intensity": 26, "raman_active": true, "kinetic_energy": "Fe 52%, O 30%, Lu 18%"}, {"frequency_cm-1": 210, "symmetry": "B (⊥ b)", "relative_intensity": 13, "raman_active": true, "kinetic_energy": "O 54%, Fe 37%"}, {"frequency_cm-1": 223, "symmetry": "A (∥ b)", "relative_intensity": 3, "raman_active": true, "kinetic_energy": "O 59%, Fe 29%"}, {"frequency_cm-1": 227, "symmetry": "B (⊥ b)", "relative_intensity": 30, "raman_active": true, "kinetic_energy": "Fe 45%, O 43%"}, {"frequency_cm-1": 235, "symmetry": "A (∥ b)", "relative_intensity": 0, "raman_active": true, "kinetic_energy": "O 69%, Fe 29%"}, {"frequency_cm-1": 244, "symmetry": "B (⊥ b)", "relative_intensity": 7, "raman_active": true, "kinetic_energy": "O 51%, Fe 48%"}, {"frequency_cm-1": 246, "symmetry": "A (∥ b)", "relative_intensity": 1, "raman_active": true, "kinetic_energy": "O 62%, Fe 32%"}, {"frequency_cm-1": 254, "symmetry": "A (∥ b)", "relative_intensity": 18, "raman_active": true, "kinetic_energy": "O 66%, Fe 25%"}, {"frequency_cm-1": 257, "symmetry": "B (⊥ b)", "relative_intensity": 11, "raman_active": true, "kinetic_energy": "Fe 75%, O 23%"}, {"frequency_cm-1": 262, "symmetry": "A (∥ b)", "relative_intensity": 0, "raman_active": true, "kinetic_energy": "O 65%, Fe 30%"}, {"frequency_cm-1": 265, "symmetry": "B (⊥ b)", "relative_intensity": 47, "raman_active": true, "kinetic_energy": "O 61%, Fe 34%"}, {"frequency_cm-1": 283, "symmetry": "A (∥ b)", "relative_intensity": 5, "raman_active": true, "kinetic_energy": "Fe 56%, O 43%"}, {"frequency_cm-1": 288, "symmetry": "B (⊥ b)", "relative_intensity": 26, "raman_active": true, "kinetic_energy": "O 64%, Fe 34%"}, {"frequency_cm-1": 304, "symmetry": "A (∥ b)", "relative_intensity": 33, "raman_active": true, "kinetic_energy": "O 64%, Fe 34%"}, {"frequency_cm-1": 345, "symmetry": "B (⊥ b)", "relative_intensity": 100, "raman_active": true, "kinetic_energy": "O 89%", "motion": "stretches Fe–O"}, {"frequency_cm-1": 358, "symmetry": "B (⊥ b)", "relative_intensity": 7, "raman_active": true, "kinetic_energy": "O 84%"}, {"frequency_cm-1": 360, "symmetry": "A (∥ b)", "relative_intensity": 2, "raman_active": true, "kinetic_energy": "O 87%", "motion": "stretches Fe–O"}, {"frequency_cm-1": 372, "symmetry": "A (∥ b)", "relative_intensity": 2, "raman_active": true, "kinetic_energy": "O 92%", "motion": "stretches Fe–O"}, {"frequency_cm-1": 387, "symmetry": "B (⊥ b)", "relative_intensity": 63, "raman_active": true, "kinetic_energy": "O 90%", "motion": "stretches Fe–O"}, {"frequency_cm-1": 402, "symmetry": "A (∥ b)", "relative_intensity": 89, "raman_active": true, "kinetic_energy": "O 84%, Fe 15%", "motion": "stretches Fe–O"}, {"frequency_cm-1": 408, "symmetry": "B (⊥ b)", "relative_intensity": 9, "raman_active": true, "kinetic_energy": "O 90%", "motion": "stretches Fe–O"}, {"frequency_cm-1": 415, "symmetry": "A (∥ b)", "relative_intensity": 3, "raman_active": true, "kinetic_energy": "O 89%", "motion": "stretches Fe–O"}, {"frequency_cm-1": 417, "symmetry": "B (⊥ b)", "relative_intensity": 44, "raman_active": true, "kinetic_energy": "O 85%", "motion": "stretches Fe–O"}, {"frequency_cm-1": 433, "symmetry": "A (∥ b)", "relative_intensity": 3, "raman_active": true, "kinetic_energy": "O 91%", "motion": "stretches Fe–O"}, {"frequency_cm-1": 449, "symmetry": "B (⊥ b)", "relative_intensity": 25, "raman_active": true, "kinetic_energy": "O 89%", "motion": "stretches Fe–O"}, {"frequency_cm-1": 468, "symmetry": "A (∥ b)", "relative_intensity": 52, "raman_active": true, "kinetic_energy": "O 82%, Fe 18%", "motion": "stretches Fe–O"}, {"frequency_cm-1": 473, "symmetry": "B (⊥ b)", "relative_intensity": 13, "raman_active": true, "kinetic_energy": "O 85%, Fe 15%", "motion": "stretches Fe–O"}, {"frequency_cm-1": 489, "symmetry": "B (⊥ b)", "relative_intensity": 40, "raman_active": true, "kinetic_energy": "O 85%, Fe 15%", "motion": "stretches Fe–O"}, {"frequency_cm-1": 499, "symmetry": "A (∥ b)", "relative_intensity": 32, "raman_active": true, "kinetic_energy": "O 85%", "motion": "stretches Fe–O"}, {"frequency_cm-1": 499, "symmetry": "B (⊥ b)", "relative_intensity": 9, "raman_active": true, "kinetic_energy": "O 89%", "motion": "stretches Fe–O"}, {"frequency_cm-1": 504, "symmetry": "A (∥ b)", "relative_intensity": 0, "raman_active": true, "kinetic_energy": "O 91%", "motion": "stretches Fe–O"}, {"frequency_cm-1": 511, "symmetry": "A (∥ b)", "relative_intensity": 2, "raman_active": true, "kinetic_energy": "O 89%", "motion": "stretches Fe–O"}, {"frequency_cm-1": 514, "symmetry": "A (∥ b)", "relative_intensity": 3, "raman_active": true, "kinetic_energy": "O 93%", "motion": "stretches Fe–O"}, {"frequency_cm-1": 521, "symmetry": "A (∥ b)", "relative_intensity": 0, "raman_active": true, "kinetic_energy": "O 84%, Fe 16%", "motion": "stretches Fe–O"}, {"frequency_cm-1": 523, "symmetry": "B (⊥ b)", "relative_intensity": 67, "raman_active": true, "kinetic_energy": "O 83%, Fe 17%", "motion": "stretches Fe–O"}, {"frequency_cm-1": 528, "symmetry": "B (⊥ b)", "relative_intensity": 21, "raman_active": true, "kinetic_energy": "O 95%", "motion": "stretches Fe–O"}, {"frequency_cm-1": 537, "symmetry": "A (∥ b)", "relative_intensity": 4, "raman_active": true, "kinetic_energy": "O 80%, Fe 20%", "motion": "stretches Fe–O"}, {"frequency_cm-1": 547, "symmetry": "B (⊥ b)", "relative_intensity": 18, "raman_active": true, "kinetic_energy": "O 93%", "motion": "stretches Fe–O"}, {"frequency_cm-1": 548, "symmetry": "B (⊥ b)", "relative_intensity": 22, "raman_active": true, "kinetic_energy": "O 86%", "motion": "stretches Fe–O"}, {"frequency_cm-1": 564, "symmetry": "A (∥ b)", "relative_intensity": 34, "raman_active": true, "kinetic_energy": "O 84%, Fe 15%", "motion": "stretches Fe–O"}, {"frequency_cm-1": 587, "symmetry": "B (⊥ b)", "relative_intensity": 7, "raman_active": true, "kinetic_energy": "O 87%", "motion": "stretches Fe–O"}, {"frequency_cm-1": 594, "symmetry": "A (∥ b)", "relative_intensity": 3, "raman_active": true, "kinetic_energy": "O 96%", "motion": "stretches Fe–O"}, {"frequency_cm-1": 612, "symmetry": "B (⊥ b)", "relative_intensity": 11, "raman_active": true, "kinetic_energy": "O 96%", "motion": "stretches Fe–O"}, {"frequency_cm-1": 632, "symmetry": "A (∥ b)", "relative_intensity": 3, "raman_active": true, "kinetic_energy": "O 98%", "motion": "stretches Fe–O"}, {"frequency_cm-1": 640, "symmetry": "B (⊥ b)", "relative_intensity": 3, "raman_active": true, "kinetic_energy": "O 86%", "motion": "stretches Fe–O"}]}, "structure": {"cell": {"a": 6.248, "b": 9.087, "c": 6.257, "beta": 90.95}, "sites": [["Ba", "2a", 0.2313, 0, 0.2643], ["Lu", "2a", 0.2455, 0.7475, 0.7504], ["Fe", "2a", 0.0081, 0.1267, 0.7673], ["Fe", "2a", 0.2478, 0.3734, 0.4973], ["Fe", "2a", 0.2835, 0.3696, 0.9739], ["Fe", "2a", 0.4957, 0.1285, 0.7349], ["O", "2a", 0.0294, 0.7577, 0.4629], ["O", "2a", 0.0419, 0.2241, 0.0353], ["O", "2a", 0.2203, 0.5062, 0.742], ["O", "2a", 0.2377, 0.5046, 0.234], ["O", "2a", 0.2432, 0.9975, 0.7221], ["O", "2a", 0.438, 0.7784, 0.0482], ["O", "2a", 0.4641, 0.2243, 0.4385]], "relaxed_in": "r²SCAN+U (U = 2.5 eV on Fe)", "starting_structure": "a calculated one from the Materials Project"}, "ground_state": {"method": "r²SCAN+U", "program": "dft", "energy_above_hull_meV_per_atom": 33, "magnetic_order": "ferrimagnetic", "kind_of_order_is_decided_in_this_method": false}, "notes_on_the_results": {"notes": ["The second strongest line, at 402 cm⁻¹, is 89% as strong as the strongest, so a small error could make them change places.", "The Born charges, as means over directions and each element's atoms, are 2.75 for Ba, 4.20 for Lu, 2.31 for Fe and −2.32 for O. A line's dipole needn't follow from the mean Born charges, since their principal values run from 1.23 to 3.43 for Fe and from −3.19 to −1.56 for O.", "The remaining notes are on the crystal's structure and ground state.", "The crystal's relaxation began in space group I-4 with 13 atoms in the primitive cell, and didn't keep that symmetry.", "The lowest calculated mixture of competing phases rests on the fitted energy of Fe, with which that metal's compounds are usually off by 0.1 eV for each of its atoms, and seldom by over 0.3. Alloys and other metal-rich compounds of Fe are left out in r²SCAN+U, and one of them might lower the mixture.", "The magnetic order is undecided, since the runs disagree on how the lowest states rank.", "Against the structure on which the magnetic orders were first compared, the lowest one's relaxation strains the crystal by up to 2.7% and shifts atoms by up to 0.19 Å."]}, "run_times": {"this_property": ["r²SCAN+U finite-difference Γ-point phonons with their ground state (26 atoms, 36 k-points, spin-polarised): 61 min on 16 vCPUs (Intel Xeon).", "r²SCAN+U single point with Berry-phase polarisation, 79 runs (26 atoms, 100 k-points, spin-polarised): 52 s to 3.9 min each on 16 vCPUs, summing to 3.0 h.", "HSE06 single point (26 atoms, 16 k-points, spin-polarised): 12 min on 16 vCPUs (Intel Xeon).", "HSE06 DFPT permittivity and Born charges with their ground state (26 atoms, 16 k-points, further k-points of its own for the field's response, spin-polarised): 31 min on 32 vCPUs (Intel Xeon).", "Together these used 83 vCPU-hours."]}}